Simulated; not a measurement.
{"formula": "Pb2Cu10O4(SeO3)4Cl7", "space_group": "Cm", "property": "refractive index and optical absorption", "method": {"name": "r²SCAN+rVV10 by independent particles, moved to HSE06's gap, without excitons, local fields, phonons or spin–orbit coupling", "program": "dft", "known_error": "We have no test on magnets, and in our tests on 54 other crystals with direct gaps over 1.2 eV, it missed the refractive index measured below the gap by 3% on average."}, "notes": ["The onsets share the error of HSE06's gap. In our tests on nine magnetic oxides of copper, HSE06's gap was always wider than the measured one, by 1.4 eV on average.", "The remaining notes are on the crystal's structure and ground state.", "r²SCAN binds monovalent Cu in oxides too weakly against divalent Cu and the metal, by about 0.1 eV for each Cu atom in our test against measurement. So it makes Cu₂O unstable against CuO and Cu, though the real one is stable. r²SCAN binds monovalent Cu in halides too weakly against divalent Cu and the metal, by 0.3 to 0.5 eV for each Cu atom in our tests against measurement. So it makes the real CuCl, CuBr and CuI unstable, and halides with less Cu too stable.", "Without a U, the gap in r²SCAN+rVV10 of a compound with moments on an open d shell can be several times too narrow.", "r²SCAN+rVV10 can choose the wrong magnetic order, or give one to a crystal that really has none."], "caution": "Some of these results are doubtful; see the notes after them.", "structure": {"cell": {"a": 18.408, "b": 6.154, "c": 12.612, "beta": 110.13}, "sites": [["Pb", "2a", 0, 0, 0], ["Pb", "2a", 0.4515, 0, 0.6821], ["Cu", "2a", 0.1521, 0, 0.8798], ["Cu", "2a", 0.2983, 0, 0.8013], ["Cu", "2a", 0.6243, 0, 0.4824], ["Cu", "2a", 0.7251, 0, 0.84], ["Cu", "2a", 0.7258, 0, 0.3408], ["Cu", "2a", 0.8262, 0, 0.1971], ["Cu", "4b", 0.1765, 0.2406, 0.1156], ["Cu", "4b", 0.2748, 0.2441, 0.5695], ["Se", "2a", 0.1246, 0, 0.6048], ["Se", "2a", 0.3265, 0, 0.0759], ["Se", "2a", 0.5436, 0, 0.1829], ["Se", "2a", 0.9071, 0, 0.4987], ["Cl", "2a", 0.0232, 0, 0.775], ["Cl", "2a", 0.2223, 0, 0.3295], ["Cl", "2a", 0.4276, 0, 0.9062], ["Cl", "2a", 0.5034, 0, 0.4773], ["Cl", "2a", 0.6301, 0, 0.8953], ["Cl", "2a", 0.82, 0, 0.7843], ["Cl", "2a", 0.9475, 0, 0.204], ["O", "2a", 0.1348, 0, 0.0195], ["O", "2a", 0.1831, 0, 0.7457], ["O", "2a", 0.2677, 0, 0.9348], ["O", "2a", 0.3166, 0, 0.6622], ["O", "2a", 0.6132, 0, 0.3119], ["O", "2a", 0.7201, 0, 0.1905], ["O", "2a", 0.731, 0, 0.4912], ["O", "2a", 0.838, 0, 0.3695], ["O", "4b", 0.0724, 0.2864, 0.1192], ["O", "4b", 0.1655, 0.2126, 0.5611], ["O", "4b", 0.2856, 0.2134, 0.1189], ["O", "4b", 0.3781, 0.286, 0.5622]], "relaxed_in": "r²SCAN+rVV10", "starting_structure": "a measured one from the Crystallography Open Database"}, "values": {"refractive_index_at_long_wavelengths": 1.97, "electronic_permittivity": 3.89, "refractive_index_at_589_nm": 2.06, "refractive_index_at_589_nm_by_polarisation": {"along b": 2.01, "at 48° from c": 2.05, "at 28° from a": 2.13}, "birefringence_at_long_wavelengths": 0.086, "birefringence_at_589_nm": 0.118, "abbe_number": 11, "onset_of_direct_absorption_at_1_per_μm_eV": 2.79, "onset_above_band_gap_eV": 0.21, "onset_of_direct_absorption_at_10_per_μm_eV": 3.3, "direct_absorption_at_589_nm_per_μm": 0, "efficiency_of_an_ideal_solar_cell_0.5_μm_thick_by_direct_absorption_percent": 6.5}, "ground_state": {"method": "r²SCAN+rVV10", "program": "dft", "energy_above_hull_meV_per_atom": 24, "magnetic_order": "ferrimagnetic", "kind_of_order_is_decided_in_this_method": false}, "notes_on_the_results": {"notes": ["Every transition is moved up by 2.01 eV, which makes the least direct gap 2.78 eV, as in HSE06. The band gap in HSE06 is 2.59 eV, and without a phonon or the flip of a spin nothing is absorbed between the two.", "The transition across r²SCAN+rVV10's least direct gap, at Γ, is weak: its Kane energy 2|p|²/m is 0.01 eV, as a mean over polarisations. No transition at that point up to 3.0 eV higher has a mean Kane energy of 1 eV.", "Some polarisation reaches 1 per μm at 2.78 eV, and at 2.93 eV all of them do, a spread of 0.14 eV. The first polarisation lies nearly perpendicular to the ab plane and the last along b, 90° apart.", "Up to 10 eV, the mean ε₂, smoothed by 0.1 eV, has peaks of 1.9 at 3.5 eV, 1.8 at 4.6 eV and 3.7 at 8.8 eV.", "Sunlight (AM1.5G) offers 5.2 mA/cm² above the band gap of 2.59 eV, of which a film 500 nm thick on a mirror, with no reflection at its front, absorbs 3.1 by direct transitions. With only the radiative loss of a perfect absorber with that gap, a film's efficiency would be 6.5%. That is as uncertain as the absorption near the edge.", "The shift exceeds the gap that it corrects, so the strength of the absorption near the edge is uncertain. Where that absorption is strong, the index is uncertain too, even at long wavelengths. In a magnet one shift for all transitions is crude, and those within an ion's own shell, which colour many such crystals, are missing. Local fields, which are strong in a molecule or a molecular ion, would lower the index most along its bonds, and can halve the birefringence. If p, d or f levels of Pb form a band edge, spin–orbit coupling mixes them, which can brighten a weak or forbidden transition, though not one that parity forbids, and can shrink the spread between polarisations.", "The remaining notes are on the crystal's structure and ground state.", "The crystal's relaxation began in space group C2/m with 39 atoms in the primitive cell, and didn't keep that symmetry.", "The magnetic order is undecided, since the lowest states are too close to rank with confidence.", "The ground state's band edges weren't searched for again with spin–orbit coupling, so its gap with that may be too wide."]}, "run_times": {"this_property": ["HSE06 single point with band energies (39 atoms, 15 k-points, bands at 7 k-points, spin-polarised): 2.5 min on 32 vCPUs (AMD EPYC).", "r²SCAN+rVV10 single point with independent-particle optics (39 atoms, 72 k-points, 36-point k-mesh for the optics, 349 bands, k·p interpolation between the k-points, spin-polarised): 4.2 min on 16 vCPUs (AMD EPYC).", "r²SCAN+rVV10 single point with independent-particle optics (39 atoms, 72 k-points, 1 k-point for the optics, 52 empty bands, spin-polarised): 5.6 min on 16 vCPUs (AMD EPYC).", "Together these used 4.0 vCPU-hours."]}}